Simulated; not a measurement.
{"formula": "Cd3BeTe4", "space_group": "P-43m", "property": "surface energy and band edges", "of": {"face": "(1 1 0)", "terminations": ["Te, with 2 Cd at 0.20 Å beneath it as cut", "CdBeTe2, with Te at 2.03 Å beneath it as cut"]}, "method": {"name": "r²SCAN+rVV10 on a slab, with HSE06 for the band edges that are marked so", "program": "dft", "known_error": "In our tests on ten faces, ionisation energies were on average 0.4 eV off in HSE06 and 0.8 in r²SCAN, and up to 1.1 and 1.7 too low (MgO), and seven faces' affinities 0.3 and 0.4 eV off on average, and up to 0.9 and 1.2; the surface energy is untested."}, "notes": ["The cut breaks 5.4 Cd–Te (2.82 Å) and 1.8 Be–Te (2.48 Å) bonds per nm², for the two new faces together.", "The slab's two sides differ, so its energy and stress are their means, and any pair of numbers is in the order of the terminations.", "The slab is bare and stoichiometric. A learned potential (PET-OMat) chose its cut and starting positions, from which r²SCAN+rVV10 relaxed it, with its middle held. A reconstruction may have been missed.", "The remaining notes are on the crystal's structure and ground state.", "The gap in r²SCAN+rVV10 is typically 20 to 30% too narrow, by our tests.", "With spin–orbit coupling a gap in r²SCAN+rVV10 is usually too narrow, so it needn't be nearer the real one than the gap without."], "structure": {"cell": {"a": 6.294}, "sites": [["Cd", "3c", 0, 0.5, 0.5], ["Be", "1a", 0, 0, 0], ["Te", "4e", 0.2278, 0.2278, 0.2278]], "relaxed_in": "r²SCAN+rVV10", "starting_structure": "a calculated one, made by putting other elements into a structure from the Materials Project or the Crystallography Open Database and relaxing it with the learned potential PET-OMat", "slab": {"atoms": 40, "thickness_A": 22.3, "surface_cell": {"a": 6.29, "b": 8.9, "gamma": 90.0}}}, "values": {"mean_surface_energy_J_per_m2": 0.39, "ionisation_energy_eV": [5.48, 5.6], "electron_affinity_eV": [3.76, 3.89], "ionisation_energy_hse06_eV": [5.68, 5.82], "electron_affinity_hse06_eV": [3.58, 3.72], "mean_tensile_surface_stress_averaged_over_directions_N_per_m": 0.3, "outer_atoms_move_out_from_slab_middle_A": [{"Te": 0.16}, {"Cd": -0.52, "Be": -0.57, "Te": 0.23}]}, "ground_state": {"method": "r²SCAN+rVV10", "program": "dft", "energy_above_hull_meV_per_atom": 30, "magnetic_order": "none"}, "notes_on_the_results": {"notes": ["The values leave out spin–orbit coupling, which takes the crystal's gap from 1.71 to 1.45 eV, and can move both band edges."]}, "run_times": {"this_property": ["The learned potential PET-OMat, first guess at the structure, which DFT may not use (8 atoms): 9 s on 4 vCPUs (Intel Xeon).", "The learned potential PET-OMat, screening and relaxations of candidate slabs, 3 runs (at most 128 atoms): from 44 s (1 face) to 4.5 min (9 faces) on 16 vCPUs, summing to 6.0 min.", "r²SCAN+rVV10 single point, 5 runs (cell with vacuum): from 15 s (16 atoms, 4 k-points) to 4.0 min (40 atoms, 12 k-points) on 4 vCPUs (Intel Xeon), summing to 7.0 min.", "r²SCAN+rVV10 single point, 3 runs (cell with vacuum): from 11 s (24 atoms, 16 k-points) to 29 s (48 atoms, 8 k-points) on 16 vCPUs, summing to 66 s.", "r²SCAN+rVV10 single point, 5 runs: from 5 s (8 atoms, 4×4×4 k-mesh) to 42 s (24 atoms, 12 k-points, cell with vacuum) on 4 vCPUs, summing to 76 s.", "r²SCAN+rVV10 single point (32 atoms, 8 k-points, cell with vacuum): 4 s on one H100 GPU.", "r²SCAN+rVV10 relaxation in a fixed cell, 2 runs (cell with vacuum): 19 s (16 atoms, 9 k-points, 5 steps) and 51 s (24 atoms, 6 k-points, 4 steps) on 4 vCPUs.", "r²SCAN+rVV10 relaxation in a fixed cell (32 atoms, 6 k-points, cell with vacuum, 6 steps): 6 s on one H100 GPU.", "r²SCAN+rVV10 relaxation in a fixed cell (40 atoms, 6 k-points, cell with vacuum, 5 steps): 5 s on one H100 GPU.", "r²SCAN+rVV10 relaxation in a fixed cell, 2 runs (cell with vacuum): 11 s (24 atoms, 9 k-points, 6 steps) and 1.8 min (48 atoms, 6 k-points, 5 steps) on 16 vCPUs.", "r²SCAN+rVV10 single point with band energies, 3 runs (cell with vacuum): from 21 s (24 atoms, 16 k-points, bands at 11 k-points) to 3.5 min (48 atoms, 8 k-points, bands at 17 k-points) on 16 vCPUs (Intel Xeon), summing to 4.7 min.", "r²SCAN+rVV10 single point with band energies, 2 runs (8 atoms, bands at 1 k-point): 4 s (32 k-points) and 10 s (54 k-points) on 4 vCPUs.", "HSE06 single point with band energies (8 atoms, 54 k-points, bands at 2 k-points): 27 s on 16 vCPUs (AMD EPYC).", "HSE06 single point, 3 runs (cell with vacuum): from 8 s (16 atoms, 4 k-points) to 39 s (32 atoms, 2 k-points) on 16 vCPUs, summing to 74 s.", "Together these used 4.8 vCPU-hours and 15 s of an H100.", "These runs were for 3 cuts of its faces together."]}}